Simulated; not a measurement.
{"formula": "ZrSnF6", "space_group": "P2/c", "property": "lattice thermal conductivity", "of": {"temperature_K": 300}, "method": {"name": "the phonons' Boltzmann equation with three-phonon, four-phonon and isotope scattering, and wave-like tunnelling between branches, on forces from r²SCAN+rVV10", "program": "The DFT code, phono3py 4.13 and FourPhonon 1.3, with our own scripts for the force constants", "known_error": "Our test against measurement left out runs that failed such a check."}, "notes": ["An element's sites are numbered in the order in which the structure lists them.", "Wavevectors q are in the reciprocal axes of the conventional cell.", "The values leave out spin–orbit coupling.", "The remaining notes are on the crystal's structure and ground state.", "The gap of a halide in r²SCAN+rVV10 is typically 25 to 35% too narrow, by our tests."], "caution": "Some of these results are doubtful; see the notes after them.", "structure": {"cell": {"a": 6.614, "b": 5.128, "c": 7.319, "beta": 120.01}, "sites": [["Zr", "2e", 0, 0.02, 0.25], ["Sn", "2f", 0.5, 0.5294, 0.25], ["F", "4g", 0.1074, 0.1955, 0.0262], ["F", "4g", 0.2351, 0.3075, 0.4157], ["F", "4g", 0.3083, 0.1689, 0.8099]], "relaxed_in": "r²SCAN+rVV10", "starting_structure": "a measured one from the Crystallography Open Database"}, "values": {"conductivity_W_per_m_K": null}, "ground_state": {"method": "r²SCAN+rVV10", "program": "dft", "energy_above_hull_meV_per_atom": 0, "magnetic_order": "none"}, "notes_on_the_results": {"notes": ["The conductivity isn't settled, since much of the heat would pass by tunnelling between modes, which this method overestimates in a crystal of weakly bound layers, chains or molecules.", "The solution itself came to 1.66 W/(m K), as a mean over directions. That and the figures below may be far off, and count as no values. The force constants were fitted to the forces in 86 randomly displaced supercells, with Born charges found by perturbation theory with r²SCAN.", "By direction, the solution came to 1.80 W/(m K) along a, 0.95 along b and 2.37 along c, and its principal values are 0.95, 1.66 and 2.37. The lowest lies along b. The lowest isn't settled, since much of it is tunnelling between modes, which this method overestimates across weakly bound layers or chains.", "The heat capacity is 2.66 MJ/(m³ K). In displacements as large as classical thermal motion's, the cubic forces are 17% of the harmonic ones. The strongest bonds set that figure, which says little of a loosely held atom. Over all the modes, most of which carry little heat, the phonons' widths are on average 5.1% of their frequencies. Four-phonon collisions make 11% of the scattering of those that carry the heat.", "Half of the heat is carried by phonons below 51 cm⁻¹, and nine tenths below 270, in a spectrum that reaches 589. Half is carried by free paths of over 4.6 nm, in modes that hold 1.7% of the heat capacity. Half is carried by phonons that are faster than 2.0 km/s, and half by those that live longer than 2.7 ps. These medians follow whichever modes still carry the heat, so more scattering can raise them.", "By frequency, in steps of 50 cm⁻¹ from zero, the shares of the heat are 49, 21, 8, 7, 4, 2, 1, 1 and 2%, with 4% above 450. By branch, counted from the lowest at each wavevector, the first 6 carry 18, 20, 21, 3, 4 and 2%, and the other 42 together 31%.", "These are the 8 modes with the largest shares of the heat on this mesh of 441 wavevectors, each with its number of equivalent wavevectors, its frequency, speed and lifetime, and their joint share: branch 3 at q = (1/7, 0, 0), ×2, 37 cm⁻¹, 4.2 km/s, 12 ps, 2.8%; branch 3 at q = (0, 1/9, 1/7), ×4, 46 cm⁻¹, 4.7 km/s, 4.9 ps, 2.5%; branch 3 at q = (1/7, 0, −1/7), ×2, 35 cm⁻¹, 4.3 km/s, 8.5 ps, 2.1%; branch 2 at q = (0, 0, 1/7), ×2, 19 cm⁻¹, 2.5 km/s, 25 ps, 2.1%; branch 3 at q = (0, 0, 1/7), ×2, 43 cm⁻¹, 5.2 km/s, 5.5 ps, 2.0%; branch 2 at q = (1/7, 0, −1/7), ×2, 20 cm⁻¹, 2.5 km/s, 19 ps, 1.6%; branch 3 at q = (1/7, 1/9, −1/7), ×4, 42 cm⁻¹, 3.6 km/s, 5.1 ps, 1.6%; branch 3 at q = (0, 1/9, 0), ×2, 21 cm⁻¹, 2.7 km/s, 16 ps, 1.6%. The modes nearest Γ also stand for the longer waves that the mesh misses, so their shares, and those of the lowest frequencies, depend on the mesh.", "It would be 9% higher without four-phonon scattering, the same with one isotope of each element, and 1% lower by relaxation times, which treat every collision as resisting the flow. Tunnelling between modes gives 28% of it, or 0.47 W/(m K), which is left out of the shares of the heat above. Our own correction for the longest sound waves, which phono3py's mesh samples poorly, gives 9% of the conductivity. In grains of 100 nm, whose walls scatter every phonon, it is 1.52 W/(m K), or 92% as much. Of the heat in those grains, tunnelling aside, half is carried below 59 cm⁻¹ and nine tenths below 295, and the lowest three branches carry 55%. Tunnelling isn't calculated again for the mean values without four-phonon scattering, with one isotope of each element and in grains, but is held at 0.47 W/(m K).", "By the fitted force constants, the lowest optical mode at Γ is 45 cm⁻¹, with 87% of its kinetic energy on F (37% on F3 and 30% on F2) and 13% on Sn; and the lowest mode of the waves that double the cell, at q = (0, 1/2, 0), is 48 cm⁻¹, with 48% of its kinetic energy on Sn, 29% on F (11% on F3) and 23% on Zr.", "At 300 K its phonons are strongly damped. Heat then also shifts their frequencies, which is left out, and can change the value by a third or more.", "A separate calculation of its harmonic spectrum, by frozen waves, found no imaginary mode at its own wavevectors.", "The remaining notes are on the crystal's structure and ground state.", "Only estimates put some other structures of this formula higher, so one may still be lower. They rest partly on a stored DFT result in the DFT code's r²SCAN, shifted by a fit to the scale of the DFT code's r²SCAN+rVV10, and partly on a structure that a learned potential relaxed, and DFT didn't."]}, "run_times": {"this_property": ["Drawing of randomly displaced supercells: 2 s on 4 vCPUs (AMD EPYC).", "r²SCAN+rVV10 single point, 80 runs: from 6 s (64 atoms, 4 k-points) to 19 s (80 atoms, 2×2×2 k-mesh) on 16 vCPUs (AMD EPYC), summing to 14 min.", "r²SCAN+rVV10 single point, 10 runs: from 14 s (48 atoms, 4 k-points) to 20 s (64 atoms, 3 k-points) on 4 vCPUs (AMD EPYC), summing to 2.9 min.", "r²SCAN DFPT permittivity and Born charges with their ground state (16 atoms, 48 k-points, further k-points of its own for the field's response): 11 s on 16 vCPUs (AMD EPYC).", "phono3py and FourPhonon, phonon Boltzmann transport with three-phonon scattering and randomly sampled four-phonon processes, after a fit of force constants to given forces (16 atoms, 441 three-phonon q-points): 3.9 min on 16 vCPUs (AMD EPYC).", "Together these used 5.0 vCPU-hours."]}}